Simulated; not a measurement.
{"formula": "SrAg", "space_group": "Pnma", "property": "electric field gradients and quadrupole couplings", "method": {"name": "r²SCAN", "program": "dft", "known_error": "In our tests on 74 crystals, 83 quadrupole couplings of various elements lay typically 10% from the measured ones, and within 25% four times in five, though small ones can be far off."}, "notes": ["The gradients are for atoms at rest. Vzz is the tensor's principal value of largest size. A coupling is the size of eQVzz/h, for the isotope's tabulated quadrupole moment Q (Stone, IAEA, INDC(NDS)-0833, 2021).", "The remaining notes are on the crystal's structure and ground state.", "A crystal with this formula and space group has been made, but this one began from another, predicted structure, and needn't have the same arrangement of atoms."], "caution": "Some of these results are doubtful; see the notes after them.", "values": {"sites": {"Sr": {"Vzz_1e21_V_per_m2": 2.86, "asymmetry": 0.97, "Vzz_axis": "at 59° to its shortest bond (to Ag)", "isotope": "87Sr", "quadrupole_coupling_size_MHz": 21.1, "highest_NQR_line_MHz": 3.23}, "Ag": {"Vzz_1e21_V_per_m2": 5.18, "asymmetry": 0.78}}}, "structure": {"cell": {"a": 8.315, "b": 4.772, "c": 6.367}, "sites": [["Sr", "4c", 0.1805, 0.25, 0.1309], ["Ag", "4c", 0.0336, 0.25, 0.6193]], "relaxed_in": "r²SCAN", "starting_structure": "a calculated one from the Alexandria database"}, "ground_state": {"method": "r²SCAN", "program": "dft", "energy_above_hull_meV_per_atom": 0, "magnetic_order": "none"}, "notes_on_the_results": {"notes": ["At Ag, a coarser mesh of k-points may change the gradient by up to a quarter, or by 0.04 × 10²¹ V/m² where it is small.", "Where the asymmetry is near 1, Vzz's sign and axis say little."]}, "run_times": {"this_property": ["r²SCAN single point with electric field gradients, 2 runs (8 atoms): 9 s (700 k-points) and 13 s (1,512 k-points) on 16 vCPUs (AMD EPYC)."]}}